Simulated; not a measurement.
{"step": "Sc(Me-amd)Cp2* + H* → Sc(Me-amd)(Cp)* + CpH*", "abbreviations": {"Me-amd": "N,N'-dimethylacetamidinate, C4H9N2", "CpH": "cyclopentadiene, C5H6", "Cp": "cyclopentadienyl, C5H5"}, "face": "Al₃Sc(111)", "about": "Part of a network of reactions for the thermal atomic layer deposition of Al3Sc on itself. The slab was cut from the crystal at rev-vdW-DF2's lattice (a = 4.094 Å), and is 7.3 Å thick, with its lowest 50% of atoms held and Al and Sc outermost. In rev-vdW-DF2 it had the lowest surface energy of 9 endings of 5 low-index faces that aren't polar, each in its smallest cell, at chemical potentials midway between those of the film's equilibria with its two neighbouring solids. In rev-vdW-DF2's tests of this slab with Cl, CO and an adatom, a finer k-mesh than the energies' moved an energy of adsorption by up to 0.03 eV (2.3%), a wider cell (where the site was the same) by 0.04 eV (2.8%), and more held layers by 0.11 eV (7.6%), where the percentages are of those energies' mean size.", "method": "Plane-wave PAW DFT in our DFT code. rev-vdW-DF2 made the structures and vibrations, from starts that learned potentials proposed, and r²SCAN+rVV10, optB88-vdW and RPBE are single points on those structures. optB88-vdW is close kin to rev-vdW-DF2, so their agreement shows little, and RPBE has no dispersion, so it binds large fragments too weakly. A star marks what is adsorbed. Each fragment is alone in its cell on a clean face, where a film that grows is crowded and rough. Energies are electronic, with no zero-point energy unless they say so. The slab is Al84Sc28, with its lowest 56 atoms held, in a cell of 2.03 nm² by 27.5 Å, with a dipole correction. Its k-mesh is 2×2 shifted for structures and 2×2 shifted for energies, which are extrapolated from a Gaussian smearing of 0.2 eV. Each energy had a search for lower electronic states. rev-vdW-DF2's also tested for a magnet, and the other methods have spin only where it found one. Wavenumbers are with the slab held still, so by the reduced mass the stretch of a bond to one of its atoms is too low, by up to about half where that atom is much the lighter. Reactants and products are each at their lowest found, and apart, from runs that aren't among those timed here. For a metal complex that any cycle doses, a whole silane, H2, O2, O3 and N2O, that is only among the forms in which it lands from the gas. Atoms count as bonded within 1.22 times the sum of their covalent radii plus 0.1 Å, and hollows of different stacking aren't told apart.", "search": "The learned potential PET-MAD began 64 scans, and refined the lowest. Another learned potential climbed from 32 copies of the lowest tops. DFT tried 4 of the lowest paths, and a lower one may exist. Moves between sites and conformers are taken to be faster than the step. One calculator jumped between all these structures, which is the likely cause of any warning on its trajectory's energy.", "known_errors": ["Against 15 barriers of small molecules on Ru, Rh, Ir and NiAl, derived from measurements (three are those of functionals that match molecular beams, one of them RPBE), the mean absolute error was 0.41 eV (46% of the mean size) in rev-vdW-DF2, 0.50 (55%) in r²SCAN+rVV10, 0.35 (39%) in optB88-vdW and 0.16 (18%) in RPBE. On average rev-vdW-DF2 put the 7 from the gas 0.56 eV (77%) too low, the 5 splittings on the surface 0.29 eV (31%) too low and the 3 recombinations 0.28 eV (22%) too high. In rev-vdW-DF2, 29 differences between them of over 0.2 eV (0.87 on average) were 58% off, and 86% had the right sign. So rev-vdW-DF2 missed our pass mark (0.2 eV and 25%, with differences under 50% off and 85% right in sign). RPBE met it. Trends between faces are barely tested. No measured case had a halogen, a precursor or a large ligand, or was on Mo or a silicide.", "In all 26 whole reactions that were checked against tabulated enthalpies (of metal halides, carbonyls and RuO₄), all four methods put the way from the gaseous precursor to the film too far uphill, by a mean 1.6 to 1.9 eV a molecule (47% to 57% of the mean size). Their spread doesn't show this error, and how it's shared among the steps is unknown.", "A random 162 steps were searched again on PET-MAD alone, about three times as hard and from another seed. In rev-vdW-DF2 its top was over 0.1 eV lower (about 14% of a typical barrier) in 24, and that much higher in 11. Only 10 of the lower ones were converged saddles that lead to the products, and those were at most 0.5 eV lower.", "As a test of the program alone, VASP made r²SCAN+rVV10 single points on the same structures for 1099 steps of smaller fragments without spin. Its barriers differed from our DFT code's by a mean 0.004 eV (0.6% of their mean size), and by at most 0.03."], "outcome": "On the lowest proposed path DFT couldn't converge this step's saddle, so the barrier is only an estimate, which may be too high or too low. The top is no stationary point: DFT relaxed it with its reacting coordinates held where PET-MAD's path was highest, and with springs on any other bond within the adsorbate that was about to part. ", "reaction_energy_eV": {"rev-vdW-DF2": -0.29, "r²SCAN+rVV10": -0.25, "optB88-vdW": -0.22, "RPBE": 0.33, "range": "0.62 eV, 228% of their mean size (0.07 eV without RPBE)", "signs": "differ, but only by RPBE's"}, "in_rev-vdW-DF2": {"apart": {"Sc(Me-amd)Cp2*": "C to 1 Sc (×5)", "H*": "H to 2 Al and 1 Sc", "Sc(Me-amd)(Cp)*": "Sc to 3 Al and 1 Sc; N to 1 Sc", "CpH*": "C to 1 Sc (×2); C to 1 Al and 1 Sc (×2)"}, "at_the_top": {"bonds_to_the_slab_Å": {"C31–Sc(s)": [2.45], "C33–Sc(s)": [2.74], "H37–Sc(s)": [2.12]}, "own_bonds_Å": {"Sc1–N6": 2.16, "C2–N6": 1.45, "Sc1–C7": 2.6, "N6–C7": 1.34, "C7–C8": 1.5, "Sc1–N12": 2.19, "C7–N12": 1.34, "N12–C13": 1.44, "Sc1–C17": 2.48, "Sc1–C19": 2.47, "C17–C19": 1.42, "Sc1–C21": 2.48, "C19–C21": 1.42, "Sc1–C23": 2.49, "C21–C23": 1.42, "Sc1–C25": 2.49, "C17–C25": 1.42, "C23–C25": 1.42, "Sc1–C27": 2.53, "Sc1–C29": 2.48, "C27–C29": 1.41, "Sc1–C31": 2.54, "C29–C31": 1.45, "Sc1–C33": 2.73, "C31–C33": 1.49, "Sc1–C35": 2.51, "C27–C35": 1.41, "C33–C35": 1.47, "C33–H37": 1.32}, "bader_charge_e": -0.45, "bader_charges_e": {"Sc1": 1.78, "C2": 0.37, "N6": -1.21, "C7": 0.98, "C8": -0.0, "N12": -1.21, "C13": 0.37, "C17": -0.17, "C19": -0.13, "C21": -0.13, "C23": -0.16, "C25": -0.14, "C27": -0.12, "C29": -0.22, "C31": -0.35, "C33": -0.1, "C35": -0.18}, "work_function_eV": {"clean": 4.43, "with_it": 3.89}, "d_band_centre_of_the_bonded_atoms_when_clean_eV": 1.96, "largest_move_of_a_slab_atom_Å": 0.27, "wavenumbers_cm-1": "512i 15 28 36 46 48 51 57 62 73 80 81 112 126 133 140 145 192 216 219 239 253 269 269 287 318 331 350 382 501 542 554 570 573 607 610 702 724 749 765 771 777 785 796 818 834 834 865 870 872 877 943 949 972 1003 1007 1008 1023 1050 1053 1054 1057 1061 1074 1085 1111 1123 1136 1147 1204 1223 1233 1249 1307 1341 1344 1355 1362 1371 1387 1394 1404 1407 1415 1428 1430 1433 1437 1441 1445 1460 1506 2827 2858 2901 2909 2936 2991 2992 2992 3004 3046 3089 3103 3114 3117 3120 3129 3136 3139 3150", "structure_Å": "Sc1 0.00 0.00 4.75; C2 3.25 -1.15 4.52; H3 3.66 -1.88 5.24; H4 3.71 -1.35 3.53; H5 3.60 -0.15 4.83; N6 1.81 -1.15 4.46; C7 1.12 -2.28 4.22; C8 1.80 -3.60 4.01; H9 2.20 -3.98 4.97; H10 2.65 -3.50 3.32; H11 1.12 -4.36 3.60; N12 -0.20 -2.11 4.20; C13 -1.12 -3.20 3.95; H14 -0.97 -3.66 2.95; H15 -1.06 -4.00 4.71; H16 -2.15 -2.81 3.97; C17 -1.68 0.44 6.52; H18 -2.73 0.54 6.24; C19 -1.02 -0.76 6.87; H20 -1.46 -1.75 6.90; C21 0.34 -0.45 7.16; H22 1.11 -1.16 7.45; C23 0.51 0.95 6.99; H24 1.44 1.50 7.13; C25 -0.74 1.50 6.60; H26 -0.93 2.55 6.39; C27 -1.20 1.79 3.41; H28 -2.03 2.32 3.87; C29 -1.30 0.56 2.72; H30 -2.21 -0.04 2.61; C31 0.01 0.20 2.22; H32 0.36 -0.83 2.15; C33 0.92 1.33 2.56; H34 1.98 1.09 2.74; C35 0.16 2.17 3.49; H36 0.52 3.11 3.90; H37 1.16 2.08 1.49; Sc(s) -0.25 1.35 0.08"}}, "notes": ["Sc(Me-amd)Cp2* is taken as it lands from the gas, with no full bond from its Sc to the slab. A form with one may be much lower, and may be the one in which it lands on another face.", "Whatever has over nine atoms other than H is in a wider cell than the rest. Each energy is taken against its own cell's clean slab."], "run_times": ["a search for a fragment's poses with the learned potential PET-MAD (148 atoms): 2,035 s on 16 vCPUs (AMD EPYC).", "a search for a step's saddles with the learned potential PET-MAD (149 atoms): 6,894 s on 16 vCPUs (AMD EPYC).", "rev-vdW-DF2 search for a saddle and its ends in our DFT code, with the learned potential PET-MAD choosing the steps (149 atoms): 5,981 s on 16 vCPUs (AMD EPYC).", "rev-vdW-DF2 relaxation of a slab in our DFT code (112 atoms): 53 s on 16 vCPUs (AMD EPYC).", "rev-vdW-DF2 single point on a slab in our DFT code, with a search for lower electronic states, 3 runs (112 to 149 atoms): 47 to 405 s each on 16 vCPUs (AMD EPYC).", "r²SCAN+rVV10 single point on a slab in our DFT code, with a search for lower electronic states, 2 runs (112 to 149 atoms): 153 to 166 s each on 16 vCPUs (AMD EPYC).", "optB88-vdW single point on a slab in our DFT code, with a search for lower electronic states, 2 runs (112 to 149 atoms): 37 to 142 s each on 16 vCPUs (AMD EPYC, Intel Xeon).", "RPBE single point on a slab in our DFT code, with a search for lower electronic states, 2 runs (112 to 149 atoms): 37 s each on 16 vCPUs (AMD EPYC).", "searches for saddles and their ends with a learned potential, and not DFT (149 atoms): 25 s on one shared H100.", "rev-vdW-DF2 force constants of an adsorbate by finite differences in our DFT code, 7 runs (149 atoms): 742 to 3,912 s each on 16 vCPUs (AMD EPYC, Intel Xeon)."]}